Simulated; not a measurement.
{"formula": "Sc4Nb2Sn3N3", "space_group": "C2/c", "property": "Mössbauer parameters", "of": {"nucleus": "119Sn"}, "method": {"name": "r²SCAN", "program": "dft", "known_error": "In our tests its isomer shifts missed 27 measured ones by 0.12 mm/s on average, and its splittings were typically a quarter off, and too large for tin(II)."}, "notes": ["The parameters are for atoms at rest. Velocities are for the γ ray of 23.87 keV. The splitting has the sign of eQVzz, for the excited level's tabulated quadrupole moment Q of −132 mb (Stone, IAEA, INDC(NDS)-0833, 2021). A site's number counts its element's sites in the structure's order.", "The isomer shift is against CaSnO₃ or SnO₂, from the density at the nucleus by a straight line that is fitted to the measured shifts of 27 sites. How well it ranks similar crystals hasn't been tested.", "Spin–orbit coupling is left out, which can move the gradients at and beside Sn. In our tests it moved some heavy elements' by next to nothing, and Bi's in Bi₂Se₃ by over half."], "values": {"sites": {"Sn1": {"isomer_shift_mm_per_s": 2.07, "quadrupole_splitting_mm_per_s": 2.42, "Vzz_1e21_V_per_m2": -29.0, "asymmetry": 0.23, "Vzz_axis": "at 37° to its shortest bond (to Nb)"}, "Sn2": {"isomer_shift_mm_per_s": 2.06, "quadrupole_splitting_mm_per_s": 2.4, "Vzz_1e21_V_per_m2": -28.7, "asymmetry": 0.24, "Vzz_axis": "at 36° to its shortest bond (to Nb)"}}, "mean_isomer_shift_mm_per_s": 2.06}, "structure": {"cell": {"a": 9.806, "b": 5.701, "c": 14.39, "beta": 102.86}, "sites": [["Sc", "8f", 0.111, 0.0841, 0.084], ["Sc", "8f", 0.2226, 0.0828, 0.416], ["Nb", "8f", 0.0552, 0.4202, 0.9231], ["Sn", "4e", 0, 0.8982, 0.25], ["Sn", "8f", 0.1587, 0.4229, 0.2502], ["N", "4c", 0.25, 0.25, 0], ["N", "8f", 0.0862, 0.2416, 0.5001]], "relaxed_in": "r²SCAN", "starting_structure": "a calculated one from the Open Quantum Materials Database"}, "ground_state": {"method": "r²SCAN", "program": "dft", "energy_above_hull_meV_per_atom": 93, "magnetic_order": "none"}, "notes_on_the_results": {"notes": ["By Löwdin's projections, Sn1's valence shell holds 1.44 s and 2.92 p electrons, of which the p orbital along the axis of Vzz holds 1.24 electrons, and the two across it 0.84 each on average; Sn2's valence shell holds 1.44 s and 2.92 p electrons, of which the p orbital along the axis of Vzz holds 1.24 electrons, and the two across it 0.84 each on average. These counts move charge from anions to cations, so they compare only between sites with like neighbours, and to about 0.03 electron. In our tests such counts followed large changes of a gradient, but not always those of about 10%. In a few test crystals an s electron was worth about +3.6 mm/s of shift, and a p electron −0.4."]}, "run_times": {"this_property": ["r²SCAN single point with electric field gradients, 2 runs (24 atoms): 33 s (243 k-points) and 61 s (484 k-points) on 16 vCPUs (Intel Xeon).", "r²SCAN single point (24 atoms, 243 k-points): 28 s on 16 vCPUs (Intel Xeon).", "Together these used 33 vCPU-minutes."]}}